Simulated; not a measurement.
{"formula": "YIn(BO3)2", "space_group": "R-3", "property": "phonon spectrum", "method": {"name": "harmonic phonons by finite displacements in r²SCAN", "program": "The DFT code for the forces and phonopy 4.13 for the interpolation, with our own scripts for the force constants and sums", "known_error": "In our tests of r²SCAN on insulators without moments, the highest optical frequency at Γ, without any longitudinal shift, was typically 1.3% from the measured one (91 crystals) and the entropy at 298 K 1.2% (62), with nine in ten within about 6 and 4%, but one soft polar mode was 30% too low."}, "notes": ["The force constants are from frozen waves at 8 distinct wavevectors, on a superlattice that is at least 15 Å across.", "The LO–TO splitting is from Born charges and ε∞ found by perturbation theory with r²SCAN.", "The optical frequencies at Γ are without the shift of the longitudinal modes.", "The sums over the modes are given whether or not the crystal survives to each temperature, and leave out anharmonicity and thermal expansion.", "An instability between the calculated wavevectors could be missed, as could a weak one to a uniform strain.", "The Debye temperature is that of a Debye spectrum with the same mean frequency, and can lie far from the usual one, which rests on the sound waves.", "The dispersion's lines are in the reciprocal axes of the conventional cell, and run from Γ up to the wave that doubles the primitive cell. A point with * is interpolated, which is least sure for the lowest branches, and can make a real mode imaginary. At ζ = 0 the longitudinal modes have their shift for that direction.", "Wavevectors q are in the reciprocal axes of the conventional cell.", "The remaining notes are on the crystal's structure and ground state.", "The gap in r²SCAN is typically 20 to 30% too narrow, by our tests."], "values": {"has_imaginary_modes": false, "highest_frequency_cm-1": 1379, "optical_frequencies_at_gamma_cm-1": [132, 132, 166, 205, 205, 214, 214, 247, 267, 334, 334, 363, 363, 370, 463, 631, 631, 636, 636, 725, 750, 937, 938, 1228, 1228, 1238, 1238], "highest_longitudinal_frequency_at_gamma_cm-1": 1379, "frequencies_at_zone_boundary_cm-1": {"q = (0, 1/2, 1)": [62, 103, 120, 132, 166, 178, 204, 207, 209, 246, 275, 283, 343, 359, 377, 381, 387, 406, 609, 618, 630, 654, 736, 739, 940, 940, 1242, 1257, 1268, 1340], "q = (0, 0, 3/2)": [103, 103, 110, 110, 159, 188, 194, 194, 219, 219, 249, 256, 329, 329, 366, 366, 444, 460, 627, 627, 641, 641, 767, 771, 936, 939, 1225, 1225, 1240, 1240], "q = (1/2, 0, 1/2)": [111, 117, 136, 139, 162, 170, 174, 181, 243, 250, 251, 269, 334, 338, 366, 386, 398, 416, 607, 617, 638, 654, 736, 738, 938, 941, 1238, 1259, 1308, 1320]}, "dispersion_cm-1": {"(ζ, 0, 0)": {"ζ = 0": [0, 0, 0, 132, 150, 166, 205, 214, 214, 229, 247, 267, 334, 363, 363, 370, 423, 463, 631, 631, 636, 649, 725, 750, 937, 938, 1228, 1238, 1238, 1379], "ζ = 3/4": [73, 86, 115, 142, 158, 173, 204, 210, 227, 230, 253, 267, 332, 353, 366, 377, 406, 435, 621, 625, 639, 642, 746, 750, 938, 939, 1233, 1247, 1273, 1292], "ζ = 3/2": [62, 103, 120, 132, 166, 178, 204, 207, 209, 246, 275, 283, 343, 359, 377, 381, 387, 406, 609, 618, 630, 654, 736, 739, 940, 940, 1242, 1257, 1268, 1340]}, "(ζ, ζ, 0)": {"ζ = 0": [0, 0, 0, 132, 150, 166, 205, 214, 214, 229, 247, 267, 334, 363, 363, 370, 423, 463, 631, 631, 636, 649, 725, 750, 937, 938, 1228, 1238, 1238, 1379], "ζ = 1/3*": [92, 111, 129, 142, 168, 170, 187, 194, 243, 246, 268, 274, 337, 355, 359, 384, 394, 400, 614, 619, 634, 642, 736, 737, 940, 940, 1250, 1258, 1299, 1322], "ζ = 1/2": [62, 103, 120, 132, 166, 178, 204, 207, 209, 246, 275, 283, 343, 359, 377, 381, 387, 406, 609, 618, 630, 654, 736, 739, 940, 940, 1242, 1257, 1268, 1340]}, "(0, 0, ζ)": {"ζ = 0": [0, 0, 0, 132, 132, 205, 205, 214, 214, 227, 248, 267, 334, 334, 363, 363, 448, 463, 631, 631, 636, 636, 750, 786, 937, 938, 1228, 1228, 1238, 1238], "ζ = 3/4*": [57, 57, 94, 130, 130, 196, 196, 220, 220, 226, 239, 264, 332, 332, 364, 364, 446, 462, 629, 629, 639, 639, 756, 781, 936, 938, 1226, 1226, 1239, 1239], "ζ = 3/2": [103, 103, 110, 110, 159, 188, 194, 194, 219, 219, 249, 256, 329, 329, 366, 366, 444, 460, 627, 627, 641, 641, 767, 771, 936, 939, 1225, 1225, 1240, 1240]}}, "density_of_states": {"bin_width_cm-1": 100, "percent_of_modes": [4, 20, 15, 15, 5, 0, 13, 7, 0, 7, 0, 0, 10, 3]}, "mean_frequency_cm-1": 513, "mean_frequency_by_element_cm-1": {"Y": 176, "In": 172, "B": 898, "O": 498}, "debye_temperature_of_the_mean_frequency_K": 984, "widest_gap_cm-1": 283, "branch_groups": [{"branches": 12, "range_cm-1": [0, 283], "kinetic_energy_percent": {"O": 50, "In": 23, "Y": 23}}, {"branches": 6, "range_cm-1": [329, 463], "kinetic_energy_percent": {"O": 79, "B": 12}}, {"branches": 4, "range_cm-1": [607, 654], "kinetic_energy_percent": {"O": 93}}, {"branches": 2, "range_cm-1": [725, 786], "kinetic_energy_percent": {"B": 71, "O": 29}}, {"branches": 2, "range_cm-1": [936, 941], "kinetic_energy_percent": {"O": 99}}, {"branches": 4, "range_cm-1": [1224, 1379], "kinetic_energy_percent": {"B": 74, "O": 26}}], "zero_point_energy_meV_per_atom": 95.4, "vibrational_free_energy_meV_per_atom": {"50 K": 95, "100 K": 94, "200 K": 87, "298 K": 73, "600 K": 1, "1000 K": -146}, "vibrational_entropy_J_per_K_mol_atoms": {"50 K": 0.9, "100 K": 3.8, "200 K": 10.4, "298 K": 16.1, "600 K": 29.3, "1000 K": 40.7}, "isochoric_heat_capacity_J_per_K_mol_atoms": {"50 K": 2.2, "100 K": 6.6, "200 K": 12.5, "298 K": 16.0, "600 K": 21.2, "1000 K": 23.4}, "isochoric_specific_heat_at_298_K_J_per_g_K": 0.499, "mean_on_site_force_constant_N_per_m": {"Y": 212, "In": 265, "B": 617, "O": 323}, "rms_displacement_along_one_axis_at_298_K_Å": {"Y": 0.072, "In": 0.066, "B": 0.073, "O": 0.085}, "rms_displacement_along_one_axis_at_0_K_Å": {"Y": 0.037, "In": 0.033, "B": 0.052, "O": 0.057}, "rms_displacement_by_axis_at_298_K_Å": {"Y": {"c": 0.068, "perpendicular to c": 0.074}, "In": {"c": 0.068, "perpendicular to c": 0.065}, "B": {"c": 0.08, "perpendicular to c": 0.069}, "O": {"c": 0.097, "perpendicular to c": 0.078}}}, "structure": {"cell": {"a": 4.903, "c": 16.107}, "sites": [["Y", "3a", 0, 0, 0], ["In", "3b", 0, 0, 0.5], ["B", "6c", 0, 0, 0.245], ["O", "18f", 0.0096, 0.2855, 0.2469]], "relaxed_in": "r²SCAN", "starting_structure": "a calculated one, made by putting other elements into a structure from the Materials Project or the Crystallography Open Database and relaxing it with the learned potential PET-OMat"}, "ground_state": {"method": "r²SCAN", "program": "dft", "energy_above_hull_meV_per_atom": 15, "magnetic_order": "none"}, "notes_on_the_results": {"notes": ["The zone's boundary is listed only where a wave doubles the cell. The softest mode there has 42% of its kinetic energy on In, 40% on Y and 16% on O. Y moves furthest."]}, "run_times": {"this_property": ["r²SCAN single point, 51 runs: from 11 s (10 atoms, 128 k-points) to 27 s (20 atoms, 64 k-points) on 4 vCPUs (AMD EPYC), summing to 17 min.", "r²SCAN single point, 60 runs (40 atoms, 32 k-points): 13 to 29 s each on 16 vCPUs, summing to 17 min.", "r²SCAN DFPT permittivity and Born charges with their ground state (10 atoms, 98 k-points, further k-points of its own for the field's response): 8 s on 16 vCPUs (AMD EPYC).", "phonopy, phonon spectrum and thermal properties from given force constants (10 atoms): 9 s on 4 vCPUs (AMD EPYC).", "phonopy, phonon density of states from given force constants (10 atoms): 6 s on 4 vCPUs (AMD EPYC).", "phonopy, phonon dispersion from given force constants (10 atoms): 2 s on 4 vCPUs (AMD EPYC).", "Together these used 5.6 vCPU-hours."]}}